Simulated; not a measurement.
{"formula": "LaPdPt2Ga2", "space_group": "P-3m1", "property": "orbital make-up of the electronic states", "method": {"name": "r²SCAN, with Löwdin's projections of the states", "program": "our DFT code", "known_error": "In our tests on 61 crystals, our DFT code and VASP agreed within 0.05 eV on a centre and 1 point on a share nine times in ten, but another choice of orbitals often changes a share by 10 to 60% of itself, and typically moves a centre by 0.1 eV, or by 0.3 for an early metal's d and 0.7 for a metal's p."}, "notes": ["Our DFT code projects the states on free atoms' orbitals, made orthogonal by Löwdin's method, and our own script averages over energy, so counts and shares are approximate.", "A shell's centre is the mean energy of the middle 80% of its filled states, over all its element's atoms, and its marks are the means around their 10% and 90% points. Its count includes its share of the bonds, so a formally empty shell has one too.", "Energies are from the Fermi level, and states are counted down to −12 eV, or −17 for La 5d, Ga 4s and Ga 4p. A shell may have gaps between its marks, so its centre is a mean and needn't be a level. Weight in a distant band can pull a mark far out, and the centre too.", "Densities of states are of both spins, and are converged to about 5%, except beside narrow peaks and in dips. Those at the Fermi level are averaged over about 0.1 eV, so beside a steep edge they take in its tail.", "The rest of the states lies in shells that aren't named, such as most elements' outer s, or in no orbital, as between the atoms. Most metals' empty p shells aren't projected on, so their neighbours' counts and shares take in part of that weight.", "The d shell of La is wide enough to take in part of the neighbours' states, so its weight in the filled states and at the Fermi level can be too high.", "The f shell of La is empty in the free atom, so its count is mixed in from other states, and its weight in the filled states and at the Fermi level depends much on the projection.", "These states are calculated without spin–orbit coupling, which would split Pt 5d."], "structure": {"cell": {"a": 4.344, "c": 6.888}, "sites": [["La", "1a", 0, 0, 0], ["Pd", "1b", 0, 0, 0.5], ["Pt", "2d", "1/3", "2/3", 0.2875], ["Ga", "2d", "1/3", "2/3", 0.6683]], "relaxed_in": "r²SCAN", "starting_structure": "a calculated one from the Alexandria database"}, "values": {"filled_shells": {"La 5d": {"electrons_per_atom": 2.0, "centre_eV": -2.73, "lower_mark_eV": -6.3, "upper_mark_eV": -0.6}, "La 4f": {"electrons_per_atom": 0.2, "centre_eV": -1.98, "lower_mark_eV": -4.5, "upper_mark_eV": -0.3}, "Pd 4d": {"electrons_per_atom": 9.3, "centre_eV": -3.16, "lower_mark_eV": -5.3, "upper_mark_eV": -1.8}, "Pt 5d": {"electrons_per_atom": 8.9, "centre_eV": -3.68, "lower_mark_eV": -5.3, "upper_mark_eV": -2.2}, "Ga 4s": {"electrons_per_atom": 1.2, "centre_eV": -7.05, "lower_mark_eV": -9.3, "upper_mark_eV": -1.9}, "Ga 4p": {"electrons_per_atom": 2.1, "centre_eV": -3.7, "lower_mark_eV": -6.9, "upper_mark_eV": -0.7}}, "states_at_the_fermi_level_per_eV_per_atom": 0.37, "mean_states_per_eV_per_atom_in_ranges_from_the_fermi_level": {"−1.5 to 0 eV": 0.4, "−0.3 to 0 eV": 0.29, "0 to 0.3 eV": 0.57, "0 to 1.5 eV": 0.49}, "shares_at_the_fermi_level_percent": {"Ga 4p": 37, "La 5d": 21, "Pt 5d": 15, "Pd 4d": 8, "Ga 4s": 4, "La 4f": 3, "the rest": 12}, "states_at_the_fermi_level_per_eV_per_atom_of_its_element": {"La 5d": 0.46, "La 4f": 0.068, "Pd 4d": 0.18, "Pt 5d": 0.16, "Ga 4s": 0.047, "Ga 4p": 0.4}}, "ground_state": {"method": "r²SCAN", "program": "our DFT code", "energy_above_hull_meV_per_atom": 0, "magnetic_order": "none"}, "notes_on_the_results": {"notes": ["Within 1.5 eV of the Fermi level the density of states, per eV and atom and averaged over about 0.1 eV, is highest (0.66) at +0.25 eV. It stays above half of that from −0.03 to +0.53 eV. Within 1.5 eV of the Fermi level it is lowest (0.29) at −0.15 eV."]}, "run_times": {"this_property": ["Our DFT code, r²SCAN single point with density of states (6 atoms, 500 k-points, 3,240-point k-mesh for the density of states): 16 s on 16 vCPUs (AMD EPYC)."]}}